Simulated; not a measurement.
{"formula": "Au2ZnGa2", "space_group": "P-3m1", "property": "plasma frequency and Fermi velocity", "method": {"name": "r²SCAN", "program": "The DFT code and BoltzTraP2 26.3.1", "known_error": "In our tests on 28 metals, its plasma frequencies missed the measured ones by 13% in the median and were mostly too high, most of all in the magnets Fe and FeSn, at 1.7 and 2.6 times the measured."}, "notes": ["BoltzTraP2 interpolated the bands from 606 irreducible k-points. The sums over the Fermi surface are at 300 K, without spin–orbit coupling. The plasma frequency is Drude's, unscreened. All electrons are taken to have one mean free path λ, which isn't calculated. Correlations that make electrons heavier are left out."], "values": {"plasma_frequency_eV": 6.07, "rms_fermi_velocity_1e5_m_per_s": 10.1, "resistivity_times_mean_free_path_1e-16_ohm_m2": 13.9, "lowest_plasma_frequency_eV": 6.06, "highest_plasma_frequency_eV": 6.07, "resistivity_times_mean_free_path_along_best_axis_1e-16_ohm_m2": 13.1, "resistivity_times_mean_free_path_along_worst_axis_1e-16_ohm_m2": 14.4}, "structure": {"cell": {"a": 4.413, "c": 5.285}, "sites": [["Au", "2d", "1/3", "2/3", 0.1805], ["Zn", "1a", 0, 0, 0], ["Ga", "2d", "1/3", "2/3", 0.6621]], "relaxed_in": "r²SCAN", "starting_structure": "a calculated one from the Alexandria database"}, "ground_state": {"method": "r²SCAN", "program": "dft", "energy_above_hull_meV_per_atom": 61, "magnetic_order": "none"}, "notes_on_the_results": {"notes": ["The plasma frequency is 6.06 eV in the ab plane and 6.07 along c, with a root mean square of 6.07. On their own k-mesh, these sums have 0.25 states per eV and atom at the Fermi level.", "The resistivity times λ is 14.4 × 10⁻¹⁶ Ω m² in the ab plane and 13.1 along c, with a harmonic mean of 13.9."]}, "run_times": {"this_property": ["r²SCAN single point with band energies, 4 runs (5 atoms, 486 k-points): from 11 s (bands at 101 k-points) to 19 s (bands at 238 k-points) on 4 vCPUs, summing to 66 s.", "r²SCAN single point with band energies (5 atoms, 486 k-points, bands at 606 k-points): 9 s on 16 vCPUs (Intel Xeon).", "BoltzTraP2, band interpolation and Boltzmann transport, 3 runs (5 atoms, 6 bands): from 10 s (101 irreducible k-points) to 14 s (238 irreducible k-points) on 4 vCPUs (Intel Xeon), summing to 37 s.", "Together these used 9.3 vCPU-minutes."]}}